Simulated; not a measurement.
{"formula": "C11H12Cl2N6O", "space_group": "P-1", "property": "Bader charges", "method": {"name": "r²SCAN+rVV10, with Bader's analysis of the density", "program": "our DFT code", "known_error": "In our tests on over 100 crystals, our DFT code's and VASP's mean charges of an element differed by 0.01 e in the median, and by about 0.3 e at most, in perchlorates, where our DFT code's match a calculation with all the electrons."}, "notes": ["Sites are numbered by element in the order of the structure's list, and are given only where an element's atoms differ by 0.05 e or more.", "A Bader charge is not an oxidation state: in a salt it's usually smaller, and in an alloy it also counts how the atoms share the space.", "Our own script averages the atoms' charges, and gives any maximum of the density on a bond between two like atoms of a non-metal or metalloid to those atoms.", "The remaining notes are on the crystal's structure and ground state.", "In a crystal of molecules, the gap in r²SCAN+rVV10 was typically 35 to 45% narrower than by G₀W₀ in our tests."], "values": {"mean_charges_e": {"C": 0.47, "H": 0.27, "O": -1.28, "N": -1.12, "Cl": -0.22}, "charges_of_unlike_sites_e": {"C1": 1.54, "C2": -0.06, "C3": 1.19, "C4": -0.01, "C5": -0.01, "C6": 0.61, "C7": 0.03, "C8": 1.64, "C9": 0.04, "C10": 0.09, "C11": 0.1, "H1": 0.49, "H2": 0.5, "H3": 0.06, "H4": 0.51, "H5": 0.07, "H6": 0.07, "H7": 0.46, "H8": 0.06, "H9": 0.04, "H10": 0.46, "H11": 0.08, "H12": 0.49, "N1": -1.34, "N2": -1.34, "N3": -1.32, "N4": -1.31, "N5": -0.7, "N6": -0.72}, "mean_basin_volumes_Å3": {"C": 8.6, "H": 4.6, "O": 17.1, "N": 15.2, "Cl": 28.7}}, "structure": {"cell": {"a": 7.394, "b": 9.506, "c": 10.456, "alpha": 107.38, "beta": 107.88, "gamma": 101.37}, "sites": [["C", "2i", 0.0946, 0.2388, 0.0714], ["C", "2i", 0.1639, 0.4132, 0.1251], ["C", "2i", 0.1692, 0.3442, 0.5466], ["C", "2i", 0.1926, 0.9516, 0.4544], ["C", "2i", 0.1925, 0.8227, 0.3481], ["C", "2i", 0.2701, 0.2363, 0.5775], ["C", "2i", 0.2742, 0.1016, 0.4639], ["C", "2i", 0.2882, 0.4789, 0.7918], ["C", "2i", 0.278, 0.8414, 0.251], ["C", "2i", 0.3674, 0.1199, 0.369], ["C", "2i", 0.3701, -0.01, 0.2638], ["H", "2i", 0.0232, 0.6017, 0.6044], ["H", "2i", 0.0469, 0.2406, 0.3212], ["H", "2i", 0.0322, 0.4521, 0.1026], ["H", "2i", 0.109, 0.0424, 0.9345], ["H", "2i", 0.1313, 0.9387, 0.5336], ["H", "2i", 0.128, 0.7069, 0.3418], ["H", "2i", 0.2344, 0.2185, 0.9298], ["H", "2i", 0.2456, 0.4611, 0.2431], ["H", "2i", 0.2593, 0.4563, 0.0748], ["H", "2i", 0.291, 0.7002, 0.8867], ["H", "2i", 0.2796, 0.7423, 0.1676], ["H", "2i", 0.4344, 0.627, 1.0028], ["O", "2i", 0.0156, 0.8287, 0.8806], ["N", "2i", 0.0532, 0.3223, 0.4125], ["N", "2i", 0.1541, 0.1613, 0.9722], ["N", "2i", 0.1836, 0.4672, 0.6575], ["N", "2i", 0.3253, 0.6087, 0.9058], ["N", "2i", 0.3458, 0.2462, 0.7124], ["N", "2i", 0.3554, 0.3656, 0.8234], ["Cl", "2i", 0.5022, 0.9888, 0.8457], ["Cl", "2i", 0.4959, 0.304, 0.3916]], "relaxed_in": "r²SCAN+rVV10", "starting_structure": "a measured one from the Crystallography Open Database"}, "ground_state": {"method": "r²SCAN+rVV10", "program": "our DFT code", "energy_above_hull_meV_per_atom": 250, "magnetic_order": "none"}, "notes_on_the_results": {"notes": ["The remaining notes are on the crystal's structure and ground state.", "Its volume ends 7% smaller than in the measured structure from which it began. The calculation leaves out thermal and zero-point expansion."]}, "run_times": {"this_property": ["Our DFT code, r²SCAN+rVV10 single point with Bader charges (64 atoms, 80 k-points): 26 s on 16 vCPUs (AMD EPYC)."]}}